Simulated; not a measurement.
{"material": "YSi on diamond(110)", "family": "contacts to diamond", "design": {"semiconductor": "diamond", "face": "(110)", "contact": "YSi", "termination": null}, "name": "YSi on diamond(110)", "semiconductor": "diamond", "semiconductor_face": "(110)", "contact": "YSi", "contact_structure": "CrB type", "contact_space_group": "Cmcm", "spin": "none, so any magnetic order is left out", "terminating_element": null, "segregated_element": null, "method": "Periodic cells of alternating semiconductor and contact, each with two interfaces and its own orientation of the contact, which takes the strain. The learned potential PET-MAD chose each cell's endings and arrangement. Our DFT code then relaxed all but the semiconductor's middle in r²SCAN (PAW, 480 eV). A barrier joins r²SCAN's Fermi level to the bulk's HSE06 band edges through the electrostatic potential in that middle, with spin–orbit coupling in the valence edge. It and the interface energy are means of the cell's two interfaces. The interface energy is against the bulk semiconductor and the strained contact, whose strain energy is the learned potential's, at the chemical potentials given, which are in the middle of any range that is left free, and against the pure element for any added atoms. That with no reservoir has each cell at the potentials that favour it least, of those that the two crystals allow. A relaxation has settled once its forces are under 0.12 eV/Å and the next step promises under 0.03 eV, or once they are under 0.35 eV/Å and two steps have gained under 0.03 eV.", "check_against_measurements": {"summary": "This method failed its comparison with measurements on such contacts. Against published hole barriers of 38 contacts on bare or terminated diamond, it was 0.62 eV off (root mean square), and 0.31 eV too high on average. The difference between two contacts or terminations was 0.66 eV off, which ties with the 0.67 eV of predicting none. Compounds and interface energies are unchecked. That comparison came before terminated faces were made to keep their order, and a rerun of most of those cases was no better. The calculated gap is 5.30 eV, against a measured 5.47 (as quoted by Baumann and Nemanich, Journal of Applied Physics 83, 2072, 1998). So these values are this method's, and aren't known to be a real contact's.", "properties": {}}, "notes": ["with one cell, the barrier is that of the arrangement found, and another search could give a different one", "every interface is clean and at 0 K; the search lets the outer 3 to 4 Å of each crystal mix, which for a reactive metal can take up most or all of the contact, as that may be only 11 Å thick", "the search is short and can miss the lowest arrangement, and the barriers have no image lowering or band bending", "the k-mesh is shifted to leave out the zone's centre, so states at a band's very edge aren't sampled; a negative barrier means that the Fermi level lies in the band, and its size is rough", "VASP supplied the band edges' small steps from the k-mesh to the true extrema, and the spin–orbit shift"], "electron_barrier_eV": 4.11, "hole_barrier_eV": 1.19, "hse06_band_gap_eV": 5.3, "interface_energy_J_per_m2": 3.61, "interface_energy_with_no_reservoir_J_per_m2": 3.89, "values_are": "means over the cells", "cells_without_a_result": 0, "barrier_standard_error_eV": 0.14, "barrier_standard_error_is": "from the 0.14 eV by which such a contact's cells usually scatter", "chemical_potentials_against_the_elements_eV": {"C": 0.0, "Y": -0.92, "Si": -0.92}, "cells": [{"contact_face": "(021)", "contact_strains_percent": [1.7, -5.5], "area_angstrom2": 53.8, "formula": "C144Si18Y20", "electron_barrier_eV": 4.11, "hole_barrier_eV": 1.19, "interface_energy_J_per_m2": 3.61, "k_mesh": [6, 2, 1], "largest_force_eV_per_angstrom": 0.207, "relaxation_settled": true, "thickest_mixed_layer_angstrom": 0.0, "contact_atoms": 38, "contact_atoms_over_3.6_angstrom_from_the_semiconductors": 26, "structure_from_the_learned_potential": {"lattice_angstrom": [[2.518, 3.561, 0.0], [-10.071, 7.121, 0.0], [1.533, 1.488, 30.641]], "species": ["Y", "Y", "Y", "Y", "Si", "Si", "Si", "Si", "Y", "Y", "Y", "Y", "Si", "C", "C", "C", "C", "C", "C", "C", "C", "C", "C", "C", "C", "C", "C", "C", "C", "C", "C", "C", "C", "C", "C", "C", "C", "C", "C", "C", "C", "C", "C", "C", "C", "C", "C", "C", "C", "C", "C", "C", "C", "C", "C", "C", "C", "C", "C", "C", "C", "C", "C", "C", "C", "C", "C", "C", "C", "C", "C", "C", "C", "C", "C", "C", "C", "C", "C", "C", "C", "C", "C", "C", "C", "C", "C", "C", "C", "C", "C", "C", "C", "C", "C", "C", "C", "C", "C", "C", "C", "C", "C", "C", "C", "C", "C", "C", "C", "C", "C", "C", "C", "C", "C", "C", "C", "C", "C", "C", "C", "C", "C", "C", "C", "C", "C", "C", "C", "C", "C", "C", "C", "C", "C", "C", "C", "C", "C", "C", "C", "C", "C", "C", "C", "C", "C", "C", "C", "C", "C", "C", "C", "C", "C", "C", "C", "Si", "Y", "Y", "Y", "Y", "Si", "Si", "Si", "Si", "Y", "Y", "Y", "Y", "Si", "Si", "Si", "Si", "Y", "Y", "Y", "Y", "Si", "Si", "Si", "Si"], "cartesian_positions_angstrom": [[-5.86, 8.214, -12.273], [-2.087, 2.869, -12.218], [1.438, 3.024, -12.171], [-4.837, 4.834, -12.042], [-8.588, 7.426, -11.061], [-2.314, 5.738, -10.858], [-0.365, 4.315, -10.307], [-6.71, 6.199, -10.31], [-0.257, 1.576, -9.14], [-7.07, 8.97, -9.068], [-3.256, 3.769, -8.833], [-4.146, 7.22, -8.748], [-0.168, 4.246, -8.035], [1.271, 1.825, -7.006], [-2.521, 6.218, -7.007], [-3.786, 5.38, -6.968], [-7.559, 9.811, -6.933], [-0.02, 2.649, -6.94], [-1.233, 5.383, -6.918], [-6.29, 5.385, -6.903], [-6.275, 8.941, -6.89], [-1.324, 1.793, -6.87], [-5.043, 6.184, -6.859], [-2.51, 2.706, -6.839], [-7.537, 6.086, -6.77], [-8.808, 8.025, -5.73], [-7.56, 7.153, -5.706], [0.01, 0.024, -5.697], [-5.031, 3.558, -5.706], [-3.779, 4.444, -5.691], [-3.782, 7.977, -5.665], [-6.308, 7.996, -5.667], [-5.046, 7.131, -5.668], [1.259, 4.436, -5.653], [-2.519, 3.593, -5.644], [-0.012, 3.561, -5.638], [-1.262, 4.456, -5.636], [1.26, 1.779, -4.43], [-2.517, 6.229, -4.416], [-7.554, 9.798, -4.417], [-3.777, 5.333, -4.417], [-7.543, 6.215, -4.407], [-6.271, 5.333, -4.403], [-6.298, 8.905, -4.407], [-0.001, 2.666, -4.404], [-5.022, 6.239, -4.405], [-1.26, 1.777, -4.397], [-1.256, 5.344, -4.398], [-2.52, 2.682, -4.39], [-7.553, 7.121, -3.147], [-6.294, 8.011, -3.147], [-2.518, 7.121, -3.147], [-3.777, 4.451, -3.147], [-5.036, 7.121, -3.147], [-3.777, 8.011, -3.147], [-2.518, 3.561, -3.147], [-1.259, 4.451, -3.147], [-7.553, 10.682, -3.147], [-8.812, 8.011, -3.147], [0.0, 3.561, -3.147], [-1.259, 0.89, -3.147], [-6.294, 8.902, -1.888], [-7.553, 6.231, -1.888], [-3.777, 5.341, -1.888], [-2.518, 6.231, -1.888], [-6.294, 5.341, -1.888], [-5.036, 6.231, -1.888], [-1.259, 5.341, -1.888], [-2.518, 2.67, -1.888], [-8.812, 8.902, -1.888], [-7.553, 9.792, -1.888], [-1.259, 1.78, -1.888], [0.0, 2.67, -1.888], [-7.553, 7.121, -0.629], [-6.294, 8.011, -0.629], [-2.518, 7.121, -0.629], [-3.777, 4.451, -0.629], [-5.036, 7.121, -0.629], [-3.777, 8.011, -0.629], [-2.518, 3.561, -0.629], [-1.259, 4.451, -0.629], [-7.553, 10.682, -0.629], [-8.812, 8.011, -0.629], [0.0, 3.561, -0.629], [1.259, 4.451, -0.629], [-6.294, 8.902, 0.629], [-7.553, 6.231, 0.629], [-3.777, 5.341, 0.629], [-2.518, 6.231, 0.629], [-6.294, 5.341, 0.629], [-5.036, 6.231, 0.629], [-1.259, 5.341, 0.629], [-2.518, 2.67, 0.629], [-8.812, 8.902, 0.629], [-7.553, 9.792, 0.629], [-1.259, 1.78, 0.629], [0.0, 2.67, 0.629], [-7.553, 7.121, 1.888], [-6.294, 8.011, 1.888], [-2.518, 7.121, 1.888], [-3.777, 4.451, 1.888], [-5.036, 7.121, 1.888], [-3.777, 8.011, 1.888], [-2.518, 3.561, 1.888], [-1.259, 4.451, 1.888], [-7.553, 10.682, 1.888], [-8.812, 8.011, 1.888], [0.0, 3.561, 1.888], [1.259, 4.451, 1.888], [-6.294, 8.902, 3.147], [-7.553, 6.231, 3.147], [-3.777, 5.341, 3.147], [-2.518, 6.231, 3.147], [-6.294, 5.341, 3.147], [-5.036, 6.231, 3.147], [-1.259, 5.341, 3.147], [-2.518, 2.67, 3.147], [-8.812, 8.902, 3.147], [-7.553, 9.792, 3.147], [-1.259, 1.78, 3.147], [0.0, 2.67, 3.147], [-2.515, 3.552, 4.384], [-5.038, 3.577, 4.395], [0.017, -0.007, 4.399], [-3.773, 4.452, 4.39], [-1.258, 4.439, 4.393], [-7.552, 7.121, 4.412], [-8.806, 8.024, 4.41], [-6.301, 8.017, 4.413], [-5.051, 7.116, 4.417], [0.007, 3.56, 4.416], [1.278, 4.443, 4.414], [-3.792, 8.008, 4.428], [-2.504, 6.24, 5.626], [-1.258, 5.332, 5.63], [-2.52, 2.641, 5.634], [-3.769, 5.352, 5.65], [-6.288, 8.919, 5.674], [1.258, 1.823, 5.672], [-7.544, 9.788, 5.662], [-1.268, 1.781, 5.686], [-5.038, 6.204, 5.692], [-0.016, 2.673, 5.704], [-7.551, 6.19, 5.71], [-6.296, 5.329, 5.726], [-7.575, 7.259, 6.772], [-2.524, 3.527, 6.826], [0.009, 0.044, 6.859], [-3.712, 4.43, 6.862], [-6.324, 7.973, 6.893], [-8.82, 7.969, 6.909], [-1.287, 4.41, 6.912], [-5.046, 7.103, 6.926], [-5.022, 3.583, 6.928], [1.274, 4.416, 6.968], [0.006, 3.582, 6.997], [-3.8, 7.961, 6.998], [-2.349, 5.549, 8.029], [1.624, 2.584, 8.75], [-1.774, 2.483, 8.836], [-5.519, 7.963, 9.064], [-4.782, 4.665, 9.132], [-8.387, 7.171, 10.316], [-2.15, 5.488, 10.306], [-0.193, 4.073, 10.858], [-6.511, 5.942, 11.059], [-0.19, 1.414, 12.047], [-3.946, 6.779, 12.173], [-2.94, 3.373, 12.221], [-6.72, 8.714, 12.275], [-6.669, 6.021, 13.481], [-0.411, 4.248, 13.359], [-4.765, 4.678, 14.125], [1.479, 2.911, 14.05], [-8.57, 7.347, 15.235], [-2.233, 5.55, 15.296], [-1.262, 2.182, 15.35], [-4.995, 7.507, 15.408], [-4.971, 4.824, 16.596], [1.273, 3.054, 16.52], [-3.081, 3.484, 17.286], [-6.891, 8.833, 17.158]]}, "structure_relaxed_in_r2scan": {"lattice_angstrom": [[2.518, 3.561, 0.0], [-10.071, 7.121, 0.0], [1.587, 1.363, 30.814]], "species": ["Y", "Y", "Y", "Y", "Si", "Si", "Si", "Si", "Y", "Y", "Y", "Y", "Si", "C", "C", "C", "C", "C", "C", "C", "C", "C", "C", "C", "C", "C", "C", "C", "C", "C", "C", "C", "C", "C", "C", "C", "C", "C", "C", "C", "C", "C", "C", "C", "C", "C", "C", "C", "C", "C", "C", "C", "C", "C", "C", "C", "C", "C", "C", "C", "C", "C", "C", "C", "C", "C", "C", "C", "C", "C", "C", "C", "C", "C", "C", "C", "C", "C", "C", "C", "C", "C", "C", "C", "C", "C", "C", "C", "C", "C", "C", "C", "C", "C", "C", "C", "C", "C", "C", "C", "C", "C", "C", "C", "C", "C", "C", "C", "C", "C", "C", "C", "C", "C", "C", "C", "C", "C", "C", "C", "C", "C", "C", "C", "C", "C", "C", "C", "C", "C", "C", "C", "C", "C", "C", "C", "C", "C", "C", "C", "C", "C", "C", "C", "C", "C", "C", "C", "C", "C", "C", "C", "C", "C", "C", "C", "C", "Si", "Y", "Y", "Y", "Y", "Si", "Si", "Si", "Si", "Y", "Y", "Y", "Y", "Si", "Si", "Si", "Si", "Y", "Y", "Y", "Y", "Si", "Si", "Si", "Si"], "cartesian_positions_angstrom": [[-5.87, 8.258, -12.332], [-2.11, 2.928, -12.272], [1.436, 3.083, -12.251], [-4.849, 4.869, -12.098], [-8.576, 7.495, -11.114], [-2.331, 5.759, -10.935], [-0.361, 4.343, -10.336], [-6.722, 6.211, -10.34], [-0.249, 1.613, -9.154], [-6.981, 9.029, -9.136], [-3.267, 3.762, -8.827], [-4.178, 7.27, -8.721], [-0.169, 4.254, -8.048], [1.283, 1.835, -6.952], [-2.521, 6.206, -6.969], [-3.788, 5.391, -6.966], [-7.552, 9.779, -6.912], [-0.01, 2.641, -6.927], [-1.23, 5.375, -6.909], [-6.295, 5.37, -6.884], [-6.261, 8.934, -6.888], [-1.318, 1.793, -6.886], [-5.053, 6.158, -6.824], [-2.502, 2.701, -6.847], [-7.534, 6.09, -6.752], [-8.81, 8.013, -5.719], [-7.55, 7.155, -5.71], [0.004, 0.023, -5.703], [-5.025, 3.559, -5.702], [-3.781, 4.444, -5.683], [-3.773, 7.972, -5.66], [-6.287, 7.991, -5.675], [-5.034, 7.119, -5.66], [1.257, 4.443, -5.657], [-2.516, 3.594, -5.65], [-0.01, 3.558, -5.636], [-1.259, 4.46, -5.634], [1.264, 1.781, -4.424], [-2.515, 6.231, -4.414], [-7.551, 9.797, -4.42], [-3.778, 5.346, -4.418], [-7.559, 6.216, -4.405], [-6.293, 5.335, -4.405], [-6.301, 8.899, -4.413], [0.003, 2.66, -4.401], [-5.036, 6.222, -4.395], [-1.261, 1.782, -4.398], [-1.257, 5.352, -4.397], [-2.518, 2.681, -4.393], [-7.553, 7.121, -3.147], [-6.294, 8.011, -3.147], [-2.518, 7.121, -3.147], [-3.777, 4.451, -3.147], [-5.036, 7.121, -3.147], [-3.777, 8.011, -3.147], [-2.518, 3.561, -3.147], [-1.259, 4.451, -3.147], [-7.553, 10.682, -3.147], [-8.812, 8.011, -3.147], [0.0, 3.561, -3.147], [-1.259, 0.89, -3.147], [-6.294, 8.902, -1.888], [-7.553, 6.231, -1.888], [-3.777, 5.341, -1.888], [-2.518, 6.231, -1.888], [-6.294, 5.341, -1.888], [-5.036, 6.231, -1.888], [-1.259, 5.341, -1.888], [-2.518, 2.67, -1.888], [-8.812, 8.902, -1.888], [-7.553, 9.792, -1.888], [-1.259, 1.78, -1.888], [0.0, 2.67, -1.888], [-7.553, 7.121, -0.629], [-6.294, 8.011, -0.629], [-2.518, 7.121, -0.629], [-3.777, 4.451, -0.629], [-5.036, 7.121, -0.629], [-3.777, 8.011, -0.629], [-2.518, 3.561, -0.629], [-1.259, 4.451, -0.629], [-7.553, 10.682, -0.629], [-8.812, 8.011, -0.629], [0.0, 3.561, -0.629], [1.259, 4.451, -0.629], [-6.294, 8.902, 0.629], [-7.553, 6.231, 0.629], [-3.777, 5.341, 0.629], [-2.518, 6.231, 0.629], [-6.294, 5.341, 0.629], [-5.036, 6.231, 0.629], [-1.259, 5.341, 0.629], [-2.518, 2.67, 0.629], [-8.812, 8.902, 0.629], [-7.553, 9.792, 0.629], [-1.259, 1.78, 0.629], [0.0, 2.67, 0.629], [-7.553, 7.121, 1.888], [-6.294, 8.011, 1.888], [-2.518, 7.121, 1.888], [-3.777, 4.451, 1.888], [-5.036, 7.121, 1.888], [-3.777, 8.011, 1.888], [-2.518, 3.561, 1.888], [-1.259, 4.451, 1.888], [-7.553, 10.682, 1.888], [-8.812, 8.011, 1.888], [0.0, 3.561, 1.888], [1.259, 4.451, 1.888], [-6.294, 8.902, 3.147], [-7.553, 6.231, 3.147], [-3.777, 5.341, 3.147], [-2.518, 6.231, 3.147], [-6.294, 5.341, 3.147], [-5.036, 6.231, 3.147], [-1.259, 5.341, 3.147], [-2.518, 2.67, 3.147], [-8.812, 8.902, 3.147], [-7.553, 9.792, 3.147], [-1.259, 1.78, 3.147], [0.0, 2.67, 3.147], [-2.518, 3.553, 4.391], [-5.037, 3.572, 4.401], [0.004, 0.008, 4.394], [-3.775, 4.453, 4.4], [-1.26, 4.441, 4.398], [-7.552, 7.131, 4.408], [-8.812, 8.019, 4.406], [-6.294, 8.01, 4.411], [-5.04, 7.118, 4.418], [-0.0, 3.562, 4.413], [1.264, 4.445, 4.417], [-3.782, 8.01, 4.423], [-2.508, 6.233, 5.634], [-1.257, 5.336, 5.634], [-2.517, 2.639, 5.648], [-3.779, 5.353, 5.659], [-6.299, 8.918, 5.673], [1.259, 1.821, 5.661], [-7.55, 9.794, 5.659], [-1.253, 1.786, 5.683], [-5.044, 6.21, 5.7], [-0.008, 2.672, 5.7], [-7.556, 6.195, 5.712], [-6.296, 5.336, 5.72], [-7.572, 7.261, 6.752], [-2.534, 3.53, 6.846], [0.018, 0.073, 6.823], [-3.717, 4.439, 6.885], [-6.328, 7.978, 6.888], [-8.811, 7.981, 6.885], [-1.288, 4.416, 6.907], [-5.037, 7.132, 6.912], [-5.024, 3.59, 6.925], [1.271, 4.401, 6.966], [0.003, 3.585, 6.968], [-3.801, 7.955, 6.954], [-2.347, 5.54, 8.047], [1.66, 2.526, 8.719], [-1.766, 2.474, 8.826], [-5.604, 7.896, 9.134], [-4.788, 4.626, 9.15], [-8.385, 7.15, 10.34], [-2.157, 5.458, 10.336], [-0.188, 4.043, 10.935], [-6.529, 5.87, 11.113], [-0.187, 1.373, 12.098], [-3.953, 6.72, 12.25], [-2.925, 3.314, 12.271], [-6.718, 8.666, 12.333], [-6.672, 5.968, 13.576], [-0.404, 4.205, 13.443], [-4.751, 4.604, 14.186], [1.484, 2.863, 14.124], [-8.556, 7.3, 15.331], [-2.223, 5.495, 15.399], [-1.226, 2.112, 15.416], [-4.964, 7.428, 15.482], [-4.932, 4.744, 16.69], [1.303, 3.002, 16.628], [-3.044, 3.401, 17.372], [-6.848, 8.76, 17.238]]}}], "notes_on_the_results": {"notes": ["the search could add or remove atoms at the chemical potentials given, as if from a reservoir, and the interface energy includes what that gained; had the two crystals been their only source, with pure elements left over, the same cells would give 3.89 J/m², or less if those elements reacted in turn"]}, "run_times": ["structure search with the learned potential PET-MAD (182 atoms): 972 s on 16 vCPUs (AMD EPYC).", "r²SCAN relaxation in our DFT code (182 atoms): 383 s on 16 vCPUs (Intel Xeon).", "r²SCAN single point in our DFT code (182 atoms): 354 s on 16 vCPUs (Intel Xeon)."]}